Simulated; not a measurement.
{"formula": "Tl2HgGeTe4", "space_group": "I-42m", "property": "Raman spectrum", "method": {"name": "harmonic modes at Γ, from force constants by displacements in r²SCAN+rVV10, and Born charges and Raman tensors by perturbation theory in r²SCAN, with Placzek's formula for a powder's areas at 532 nm and 300 K, off resonance", "program": "The DFT code, with our own scripts for the modes, their symmetries and their areas", "known_error": "In our tests on 40 insulators, half of 110 measured Raman lines were met within 1.4%, and nine in ten within 7%."}, "notes": ["Strongest means of largest area. Widths aren't calculated, and a narrow line may stand taller.", "Only a few kinds of bond are examined in naming a mode's motion, so it may also stretch others.", "The vibrations are calculated without spin–orbit coupling, which can shift them with such heavy atoms.", "Stability away from Γ wasn't calculated.", "The remaining notes are on the crystal's structure and ground state.", "The ground state's two gaps alone don't show whether spin–orbit coupling has inverted the bands."], "caution": "Some of these results are doubtful; see the notes after them.", "structure": {"cell": {"a": 8.421, "c": 7.121}, "sites": [["Tl", "4c", 0, 0.5, 0], ["Hg", "2a", 0, 0, 0], ["Ge", "2b", 0, 0, 0.5], ["Te", "8i", 0.1749, 0.1749, 0.2763]], "relaxed_in": "r²SCAN+rVV10", "starting_structure": "a measured one from the Crystallography Open Database"}, "values": {"lines_allowed_by_symmetry": 13, "strongest_line_cm-1": null, "strongest_line_percent_of_area": null, "strongest_line_efficiency_1e-9_per_cm_per_sr": null, "total_efficiency_1e-9_per_cm_per_sr": null, "lines": [{"frequency_cm-1": 22, "symmetry": "E", "area_percent_of_strongest": null, "kinetic_energy_and_motion": "Tl 58%, Hg 29%"}, {"frequency_cm-1": 28, "symmetry": "B2", "area_percent_of_strongest": null, "kinetic_energy_and_motion": "Tl 66%, Te 21%"}, {"frequency_cm-1": 36, "symmetry": "E", "area_percent_of_strongest": null, "kinetic_energy_and_motion": "Tl 57%, Hg 30%"}, {"frequency_cm-1": 46, "symmetry": "E", "area_percent_of_strongest": null, "kinetic_energy_and_motion": "Tl 42%, Te 41%"}, {"frequency_cm-1": 82, "symmetry": "B2", "area_percent_of_strongest": null, "kinetic_energy_and_motion": "Te 47%, Hg 44%"}, {"frequency_cm-1": 83, "symmetry": "B1", "area_percent_of_strongest": null, "kinetic_energy_and_motion": "Te 100%"}, {"frequency_cm-1": 83, "symmetry": "E", "area_percent_of_strongest": null, "kinetic_energy_and_motion": "Te 86%"}, {"frequency_cm-1": 92, "symmetry": "E", "area_percent_of_strongest": null, "kinetic_energy_and_motion": "Te 77%, Hg 19%"}, {"frequency_cm-1": 109, "symmetry": "A1", "area_percent_of_strongest": null, "kinetic_energy_and_motion": "Te 100%"}, {"frequency_cm-1": 126, "symmetry": "B2", "area_percent_of_strongest": null, "kinetic_energy_and_motion": "Te 63%, Hg 27%"}, {"frequency_cm-1": 131, "symmetry": "A1", "area_percent_of_strongest": null, "kinetic_energy_and_motion": "Te 100%"}, {"frequency_cm-1": 211, "symmetry": "E", "area_percent_of_strongest": null, "kinetic_energy_and_motion": "Ge 72%, Te 27%; stretches Ge–Te"}, {"frequency_cm-1": 216, "symmetry": "B2", "area_percent_of_strongest": null, "kinetic_energy_and_motion": "Ge 72%, Te 25%; stretches Ge–Te"}], "optical_modes_by_where_symmetry_allows_them": {"Raman": "2A1 + B1", "Raman and infrared": "4B2 + 6E", "neither Raman nor infrared": "2A2"}, "mean_electronic_permittivity": 14.04}, "ground_state": {"method": "r²SCAN+rVV10", "program": "dft", "energy_above_hull_meV_per_atom": 0, "magnetic_order": "none"}, "notes_on_the_results": {"notes": ["In r²SCAN+rVV10 the crystal has almost no gap, so any laser would be in resonance.", "In r²SCAN+rVV10 the least direct gap is only 0.47 eV, under our limit of 0.7 eV, below which a response of third order depends strongly on the gap, and may not be converged. So the lines' areas are unsettled, and nothing that rests on them counts as a value.", "Its lines under 50 cm⁻¹ aren't counted among the strongest, in the shares or in the efficiencies. They lie close to the laser's own line, and their areas go nearly as the inverse square of an unsure frequency. As calculated, and in percent of the strongest line above 50 cm⁻¹, those areas are 18 at 22, 2 at 28, 19 at 36 and 23 at 46 cm⁻¹.", "By the unsettled areas, the line of largest area above 50 cm⁻¹, at 131 cm⁻¹ and of symmetry A1, has an efficiency of 111574 × 10⁻⁹ per cm and steradian, and 66% of the area of all the transverse lines above 50 cm⁻¹. Together, they have 168694 × 10⁻⁹ per cm and steradian.", "In the vibration at 131 cm⁻¹, with the largest move of an atom taken as 0.1 Å, the first-order changes of length include +0.09 Å for Ge–Te (2.62 Å long) and +0.05 Å for Hg–Te (2.87 Å long).", "With a least direct gap of only 0.47 eV in r²SCAN+rVV10, the Raman strengths are rough, and in our test a gap of 1.2 eV gave ZnO the wrong strongest line. They grow fast as a gap narrows, so any error in the gap shows in them, and a laser of 2.33 eV that is near the real gap, or above it, gives other strengths, by resonance.", "Polar modes are given at their transverse frequencies, with only the Raman area that is scattered within about 15 cm⁻¹ of those. Their longitudinal and oblique waves scatter at other frequencies, up to 223 cm⁻¹, and are left out of the lines, the total and the shares.", "The remaining notes are on the crystal's structure and ground state.", "In r²SCAN+rVV10, a gap as narrow as this crystal's is often half the real one, or less."]}, "run_times": {"this_property": ["r²SCAN+rVV10 finite-difference Γ-point phonons with their ground state (8 atoms, 192 k-points): 67 s on 16 vCPUs (AMD EPYC).", "r²SCAN DFPT permittivity and Born charges with their ground state (8 atoms, 192 k-points, 8×8×8 k-mesh for the density and further k-points of its own for the field's response): 81 s on 16 vCPUs (AMD EPYC).", "r²SCAN DFPT Raman tensors and χ⁽²⁾ with their ground state (8 atoms, 4×4×4 k-mesh, 8×8×8 k-mesh for the density and further k-points of its own for the field's response): 21 min on 16 vCPUs (AMD EPYC).", "Together these used 6.2 vCPU-hours."]}}